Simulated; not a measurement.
{"defect": "Al in place of Si", "place": "9.2 Å from the electrode's outer plane at interface 1, in the amorphous SiO₂", "stack": "amorphous SiO₂ between Mo(110) electrodes with 1.8 more O per nm²", "series": ["Al in place of the oxide's cation, in a stack of amorphous SiO₂ between Mo(110) electrodes with 1.8 more O per nm², by its depth", "Impurities in place of the oxide's cation in the middle of the oxide, in a stack of amorphous SiO₂ between Mo(110) electrodes with 1.8 more O per nm², by the element", "Al in place of the oxide's cation in the middle of the oxide, for amorphous SiO₂ between electrodes, by the electrode"], "model": "The clean cell has 210 atoms and an area of 112 Å², with sides of 10.3 and 10.9 Å. It repeats the electrode and the oxide with no vacuum, so it's a shorted capacitor with two interfaces, whose outer planes of metal are 19.5 Å apart. The electrode is 5 atomic planes of bcc Mo(110). It has r²SCAN's lattice. The oxide has 2 O atoms beyond its formula for each interface. The learned potential PET-MAD melted the oxide and cooled it over 19 ps to its bulk's density, with springs that kept the electrode whole, the silica fully bonded and the layers from mixing. r²SCAN took the lowest of 2 such stacks, tried 14 local disturbances on it (none of the last round lowered it by over 0.06 eV), and relaxed its atoms and period. It is one model, and a real interface has many structures. A barrier comes from a straight line through the oxide's inner potentials, extended towards the metal, though in a glass they can bend. ", "method": "Plane-wave PAW DFT, with waves that fade out about a cutoff of 510 eV and end at 561, a shifted 2×2×1 k-mesh and 0.2 eV of Gaussian smearing, extrapolated to none. The meta-GGA r²SCAN and the screened hybrid HSE06 each relaxed all the atoms, and the meta-GGA LAK is a single point on r²SCAN's structures. Each functional's last run had a search for lower electronic states, and a free spin unless a note says otherwise. A hybrid gives the oxide the widest gap of these, and is the least suited to the metal. The learned potential PET-MAD relaxed 15 starts at this site. r²SCAN relaxed 3 of the resulting forms, and then the lowest with its ions moved as for a higher and a lower charge. HSE06 began from r²SCAN's lowest, from any near rival of another charge, and with those moves if a level lay near the Fermi level. Before r²SCAN's lowest form was chosen, another learned potential relaxed 64 distortions of the best so far, which gave no new form to try. The lattice is the clean stack's. Every formation energy includes r²SCAN's step to a 4×4×1 mesh, which is −0.03 eV. The oxide's band edges are its bulk's in the same functional, lined up by the potential at its inner atoms. A glass's lie in the tails of its bands. The cell is neutral, so any charge on the defect comes from the electrodes, whose Fermi level sets it. Every value is for this cell's 8.9 × 10¹³ defects per cm², with no correction to a lone defect. Inside the oxide that density favours smaller charges, lowers a positive defect's levels and raises a negative one's. No value has vibrations or temperature.", "known_errors": "Against 10 measured barriers for electrons, in stacks with stoichiometric interfaces, HSE06 was 1.34 eV off on average (42% of their size), mostly too low. That failed our check, as it did no better between like cases than predicting no change. Against 8 measured barriers for electrons, in stacks with oxidised interfaces, HSE06 was 0.80 eV off on average (25% of their size), mostly too low. That failed our check, as it did no better between like cases than predicting no change. A defect's shift of the barrier had the measured sign in 9 of 9 cases in HSE06, as a median over sites, though 7 of those medians were under 0.1 eV. No formation energy or size of a shift was checked. Where this model's barriers differ from a real gate's, a defect inside the oxide can take another charge there, and its energy differs by about its charge times that. In r²SCAN, doubling the cell's area (at one k-point) lowered the formation energies of charged defects inside the oxide by 0.07 to 0.21 eV in HfO₂ (four cases, averaging 3.5% of their mean size) and by 0.4 to 0.5 eV in SiO₂ (three, 23%). It moved two in amorphous Al₂O₃ by −0.1 and +0.7 eV, the second of which had rebuilt the small cell's glass, and two at an interface by up to 0.06 eV. A harder search, from other random starts, agreed within 0.02 eV in 22 of 23 sampled cases, and lowered one O vacancy in a glass by 1.4 eV (23%). Both used only PET-MAD. Further starts from another learned potential lowered 5 of 50 cases by over 0.1 eV, by a median of 0.4 eV (19%) and up to 4.8, and the method says whether this case had those. No search annealed, so a lower form can still be missed, above all in a glass.", "notes": ["In r²SCAN the bonding also changed over 5 Å from the defect (Mo7–O154 and Mo11–O122), which is particular to this model, and the bands' shifts include that dipole.", "By a continuum model that is good to about a factor of two, with a charge of −1 its periodic copies raise the formation energy by roughly 0.3 eV, against a lone defect's between the same electrodes."], "conventions": "A formation energy exchanges atoms with fcc Al and Si. A solid element has its r²SCAN structure and no spin, and a hybrid's energy for a metal is a doubtful zero. Edges and peaks count from the Fermi level, and the near atoms' places from the defect, with z rising through the oxide from interface 1 to 2. The barrier runs from the Fermi level to the oxide's conduction edge, and HSE06's is for its own relaxed stack. The bands' shift fades towards a far electrode because the two are shorted. A peak is one in the density of Kohn–Sham states on the oxide's atoms near the defect, between −5 and +2.8 eV, and isn't a charge transition level. An orbital of both spins that lay wholly on those atoms would count as two states. The defect's charge state counts from the clean site, and is inferred from the count of electrons, the spin and the electrode's gain of Bader electrons, where those agree. Other charge states are given if they were found within 0.7 eV in r²SCAN, or 0.35 in HSE06. The electrode's gain is a tenth to four fifths of the charge, since the oxide's polarisation offsets part of it, and its outer layer can take part.", "the_site_in_the_clean_stack_in_r²SCAN": [{"atom": "Si123", "bonds_angstrom": ["O 1.60", "O 1.60", "O 1.60", "O 1.62"], "bader_charge": 3.37}], "formation_energy_eV": {"HSE06": 0.4}, "inferred_charge_state": {"HSE06": "−1", "LAK": "−1", "r²SCAN": "−1"}, "electron_barrier_of_the_clean_interface_eV": {"HSE06": 2.97, "LAK": 2.46, "r²SCAN": 2.7}, "agreement_of_the_functionals": {"formation_energy": "opposite signs, with a spread of 0.46 eV, or 219% of its mean size"}, "relaxed_structure": {"HSE06": {"bonds_angstrom": {"Al211": {"O205": 1.71, "O142": 1.71, "O136": 1.72, "O93": 1.74}}, "largest_move_of_a_host_atom_angstrom": {"within 5 Å": 0.24, "beyond": 0.13}, "near_atoms_angstrom": {"Al211": [0.0, 0.0, 0.0], "O205": [-1.65, -0.34, -0.3], "O142": [0.44, -0.6, 1.54], "O136": [0.92, -0.82, -1.21], "O93": [0.18, 1.72, 0.23], "Si98": [1.6, 2.39, 0.33], "Si140": [-2.86, -0.08, 0.67], "O99": [2.64, 1.49, -0.58], "Si184": [0.94, -1.76, -2.46], "Si141": [0.43, -1.09, 3.02], "O126": [-2.44, 0.59, 2.12], "O166": [2.82, -2.04, 1.57], "O130": [2.35, 2.47, 1.78], "O153": [0.09, -1.07, -3.7], "O181": [0.42, -3.26, -2.07], "O148": [-3.89, 0.93, -0.06], "O196": [-3.59, -1.51, 0.94]}}, "r²SCAN": {"bonds_angstrom": {"Al211": {"O142": 1.71, "O205": 1.72, "O136": 1.72, "O93": 1.74}}, "new_bonds_between_host_atoms_angstrom": {"Mo7–O154": 2.25, "Mo11–O122": 2.49}, "largest_move_of_a_host_atom_angstrom": {"within 5 Å": 0.22, "beyond": 0.59}}}, "electrons": {"HSE06": {"oxide_edges_nearest_the_defect_in_the_clean_stack_eV": {"valence": -4.59, "conduction": 2.88}, "those_edges_as_the_layer_of_defects_shifts_them_eV": {"valence": -3.36, "conduction": 4.11}, "peaks_that_it_adds_in_that_gap": [{"eV": -3.22, "state": "filled", "states_on_the_near_atoms": 7.0, "mostly_on": ["O136", "O205", "O93", "O142"]}, {"eV": -2.68, "state": "filled", "states_on_the_near_atoms": 3.5, "mostly_on": ["O142", "O205", "O93"]}], "bader_electrons_gained_by_the_electrode": -0.37, "bader_charges": {"Al211": 2.59, "O205": -1.68, "O142": -1.69, "O136": -1.67, "O93": -1.67}, "their_changes_from_the_clean_stack": {"O205": 0.0, "O142": 0.01, "O136": 0.0, "O93": 0.0}, "spin_on_the_near_atoms_muB": 0.0, "shift_of_the_oxide's_bands_eV_by_distance_from_that_interface": {"4 Å": 0.31, "6 Å": 1.01, "10 Å": 1.24, "13 Å": 0.8, "16 Å": 0.35}}, "LAK": {"oxide_edges_nearest_the_defect_in_the_clean_stack_eV": {"valence": -3.83, "conduction": 2.39}, "those_edges_as_the_layer_of_defects_shifts_them_eV": {"valence": -2.66, "conduction": 3.55}, "peaks_that_it_adds_in_that_gap": [{"eV": -2.54, "state": "filled", "states_on_the_near_atoms": 6.9, "mostly_on": ["O136", "O205", "O93", "O142"]}, {"eV": -1.98, "state": "filled", "states_on_the_near_atoms": 3.5, "mostly_on": ["O142", "O205", "O93"]}], "bader_electrons_gained_by_the_electrode": -0.4, "bader_charges": {"Al211": 2.61, "O142": -1.71, "O205": -1.69, "O136": -1.69, "O93": -1.69}, "their_changes_from_the_clean_stack": {"O142": 0.01, "O205": 0.0, "O136": 0.0, "O93": 0.0}, "spin_on_the_near_atoms_muB": 0.0, "shift_of_the_oxide's_bands_eV_by_distance_from_that_interface": {"4 Å": 0.31, "6 Å": 0.95, "10 Å": 1.17, "13 Å": 0.73, "16 Å": 0.33}}, "r²SCAN": {"oxide_edges_nearest_the_defect_in_the_clean_stack_eV": {"valence": -3.73, "conduction": 2.64}, "those_edges_as_the_layer_of_defects_shifts_them_eV": {"valence": -2.56, "conduction": 3.8}, "peaks_that_it_adds_in_that_gap": [{"eV": -2.44, "state": "filled", "states_on_the_near_atoms": 6.9, "mostly_on": ["O136", "O205", "O93", "O142"]}, {"eV": -1.89, "state": "filled", "states_on_the_near_atoms": 3.5, "mostly_on": ["O142", "O205", "O93"]}], "bader_electrons_gained_by_the_electrode": -0.38, "bader_charges": {"Al211": 2.6, "O142": -1.69, "O205": -1.68, "O136": -1.68, "O93": -1.68}, "their_changes_from_the_clean_stack": {"O142": 0.01, "O205": 0.0, "O136": 0.0, "O93": 0.0}, "spin_on_the_near_atoms_muB": 0.0, "shift_of_the_oxide's_bands_eV_by_distance_from_that_interface": {"4 Å": 0.32, "6 Å": 0.95, "10 Å": 1.17, "13 Å": 0.73, "16 Å": 0.32}}}, "run_times": ["search of the defect's forms with the learned potential PET-MAD (210 atoms): 150 s on 16 vCPUs (Intel Xeon).", "relaxation with r²SCAN, 7 runs (210 atoms): 91 to 1,265 s each on 16 vCPUs (AMD EPYC, Intel Xeon).", "single point with r²SCAN, 4 runs (210 atoms): 262 to 992 s each on 16 vCPUs (AMD EPYC, Intel Xeon).", "relaxations with a learned potential, and not DFT (210 atoms): 14 s on one shared H100.", "single point with HSE06, 3 runs (210 atoms): 164 to 191 s each on one H200.", "relaxation with HSE06 (210 atoms): 43 s on one H100.", "relaxation with HSE06 (210 atoms): 51 s on one H200.", "single point with LAK, 2 runs (210 atoms): 1,260 to 1,903 s each on 16 vCPUs (AMD EPYC)."]}